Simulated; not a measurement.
{"formula": "ErPdSi", "space_group": "Pmmn", "property": "relaxed structure and formation energy", "method": {"name": "r²SCAN", "program": "our DFT code", "known_error": "On compounds of trivalent lanthanides with 4f in the core in our tests, it missed measured volumes by 1.5% and five formation enthalpies by 0.1 eV per atom on average. Its competing phases and elements may have used any of our builds. Put on one zero, their energies agreed within 0.13 meV per atom in nine of ten, but about one magnetic run in fifty ended in another state."}, "notes": ["A learned potential took the relaxation's first steps, and DFT finished it. No distortion of lower symmetry was looked for, except any that an order of spins or orbitals brings, so the crystal may be unstable against one.", "The hull is built from a list of measured and predicted phases of these elements, in the same method. Most of those were relaxed by a learned potential and then loosely by DFT, which in a few left the potential's cell as it was.", "The states at the Fermi level are averaged over about 0.1 eV.", "A label such as Er1 counts that element's sites, in the structure's order.", "Er is calculated as trivalent, with its 4f electrons held in the core, so their moment and levels are left out. Its PAW file is pslibrary's, regenerated with an added f projector that was set by agreement with VASP.", "Holding 4f in the core leaves false steps in formation energy from one lanthanide to the next. The energy above the hull mostly cancels these steps. A frozen 4f shell overstates the lanthanides' contraction."], "structure": {"origin_choice": 2, "cell": {"a": 4.292, "b": 13.775, "c": 7.39}, "sites": [["Er", "2a", 0.25, 0.25, 0.1996], ["Er", "2b", 0.25, 0.75, 0.2087], ["Er", "4e", 0.25, 0.0018, 0.2893], ["Pd", "4e", 0.25, 0.1412, 0.5757], ["Pd", "4e", 0.25, 0.594, 0.9185], ["Si", "4e", 0.25, 0.1047, 0.9074], ["Si", "4e", 0.25, 0.657, 0.5915]], "relaxed_in": "r²SCAN", "before_relaxation": {"source": "a calculated one from the Materials Project", "space_group": "Pmmn", "origin_choice": 2, "cell": {"a": 4.29, "b": 13.778, "c": 7.399}, "sites": [["Er", "2a", 0.25, 0.25, 0.1997], ["Er", "2b", 0.25, 0.75, 0.208], ["Er", "4e", 0.25, 0.0015, 0.2896], ["Pd", "4e", 0.25, 0.1412, 0.5757], ["Pd", "4e", 0.25, 0.5936, 0.9182], ["Si", "4e", 0.25, 0.1047, 0.9071], ["Si", "4e", 0.25, 0.6572, 0.5919]]}}, "values": {"formation_energy_eV_per_atom": -1.073, "energy_above_hull_meV_per_atom": 0, "band_gap_eV": 0.0, "states_at_fermi_level_per_eV_per_atom": 0.28, "unenhanced_sommerfeld_coefficient_mJ_per_K2_per_mol_of_atoms": 0.67, "density_g_per_cm3": 9.17, "volume_Å3_per_atom": 18.21, "magnetic_order_without_4f_moments": "none", "dimensions_of_bonding": 3, "is_polar": false, "nearest_neighbours_Å": {"Pd–Si": 2.49, "Er–Pd": 2.86, "Er–Si": 2.94}, "neighbours": {"Er1": "6 Si at 2.94 Å, 6 Pd at 3.16 Å and 2 Er at 3.48 Å", "Er2": "6 Pd (2 at 3.04 and 4 at 3.06 Å), 6 Si (4 at 3.06 and 2 at 3.11 Å) and 2 Er at 3.52 Å", "Er3": "6 Pd at 2.86 to 3.08 Å, 6 Si (2 at 2.98, 1 at 3.13 and 3 at 3.16 Å) and 2 Er at 3.48 and 3.52 Å", "Pd1": "3 Si (2 at 2.49 and 1 at 2.50 Å), 6 Er at 2.86 to 3.16 Å and 1 Pd at 3.00 Å", "Pd2": "4 Si (2 at 2.51, 1 at 2.57 and 1 at 2.74 Å) and 6 Er (2 at 2.93, 2 at 3.04 and 2 at 3.16 Å)", "Si1": "4 Pd (1 at 2.50, 2 at 2.51 and 1 at 2.74 Å) and 6 Er at 2.94 to 3.16 Å", "Si2": "3 Pd (2 at 2.49 and 1 at 2.57 Å), 1 Si at 2.56 Å and 6 Er at 2.94 to 3.16 Å"}, "lowest_mixture_of_other_formulas": [{"formula": "Er3Pd2Si3", "space_group": "Cmcm", "share_of_atoms": 0.667, "formation_energy_eV_per_atom": -1.027, "structure_is_by_analogy": true}, {"formula": "ErPd2Si", "space_group": "Pnma", "share_of_atoms": 0.333, "formation_energy_eV_per_atom": -1.03, "structure_is_from": "the Materials Project"}], "energy_above_that_mixture_meV_per_atom": -45}, "notes_on_the_results": {"notes": ["The formation energy is relative to hcp Er (taken without spin, though weak 5d moments would lower that metal by about 20 meV per atom in r²SCAN with 4f frozen), fcc Pd (ferromagnetic in r²SCAN, unlike the real metal; the moments lower that metal by about 10 meV per Pd atom) and diamond Si.", "Another structure of this formula, one built by analogy with a form of TbPdSi, in space group Pnma, is level with the crystal, and has nearly the same volume.", "The relaxed crystal is itself among the listed phases, one from the Materials Project, and the Materials Project or the COD lists a sample in its space group.", "No lower state came from starting with parallel spins."]}, "run_times": {"relaxation_and_ground_state": ["The learned potential PET-OMat, first guess at the structure, which DFT may not use (24 atoms): 12 s on 4 vCPUs (AMD EPYC).", "Our DFT code, r²SCAN single point, 5 runs (24 atoms): from 24 s (80 k-points, light settings) to 63 s (216 k-points) on 4 vCPUs, summing to 3.6 min.", "Our DFT code, r²SCAN relaxation (24 atoms, 135 k-points, 5 steps): 2.5 min on 4 vCPUs (Intel Xeon Platinum 8488C).", "Our DFT code, r²SCAN single point with band energies (24 atoms, 112 k-points, bands at 127 k-points): 57 s on 4 vCPUs (AMD EPYC 9R45).", "Together these used 29 vCPU-minutes."]}}